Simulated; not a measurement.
{"formula": "BaZn3Sn4O12", "space_group": "Im-3", "property": "point defect", "of": {"defect": "Sn on Zn's site"}, "method": {"name": "HSE06 supercell at one k-point, with the atoms held where r²SCAN left them after a search in PBEsol, and corrected for its size", "program": "VASP 6.6.1, with our DFT code for the band gap and the permittivities, and pydefect 0.10.1 for the correction"}, "notes": ["Charges from +2 to 0 were calculated, in a supercell of 80 atoms whose images lie 11.0 Å apart. There, at one mean-value k-point, away from Γ, VASP relaxed nine defect structures with PBEsol, and then, with r²SCAN, the best at each charge that the defect held. A relaxation stops, often at its first step in the second functional, once it is predicted to gain under 4 meV more in the first or 8 meV in the second, and that gain is counted. One that runs out of steps may have up to 50 meV left. The size correction (after Kumagai and Oba) uses a static permittivity of 22.", "Only the nearest neighbours are listed, so longer bonds may be left out.", "The remaining notes are on the crystal's structure and ground state.", "The gap of an oxide of Zn, Cd, In or tetravalent Sn in r²SCAN is often half the real one."], "caution": "Some of these results are doubtful; see the notes after them.", "structure": {"cell": {"a": 7.794}, "sites": [["Ba", "2a", 0, 0, 0], ["Zn", "6b", 0, 0.5, 0.5], ["Sn", "8c", 0.25, 0.25, 0.25], ["O", "24g", 0, 0.1814, 0.3104]], "relaxed_in": "r²SCAN", "starting_structure": "a calculated one from the Alexandria database"}, "values": {"host_band_gap_eV": 2.95, "stable_charges": [2, 1, 0], "further_charges_may_be_stable": true, "transition_levels": [{"charges": "+2/+1", "above_valence_band_eV": 2.93, "below_conduction_band_eV": 0.03, "kind": "shallow donor"}, {"charges": "+1/0", "above_valence_band_eV": 2.95, "below_conduction_band_eV": 0.0, "kind": "shallow donor"}]}, "ground_state": {"method": "r²SCAN", "program": "our DFT code", "energy_above_hull_meV_per_atom": 79, "magnetic_order": "none"}, "notes_on_the_results": {"notes": ["VASP then ran HSE06 on two of the defect's structures and on the perfect cell, with the atoms held. Those are the states that were stable in r²SCAN or might become so, and the hybrid hasn't tested any other charge. The valence-band top is the perfect cell's highest level, moved by r²SCAN's step from its k-point to the true top, and the gap of 3.0 eV is HSE06's by our DFT code. These values leave out spin–orbit coupling, which hardly changes the ground state's gap.", "As the Fermi level rises through the gap, the defect's charge goes from +2 to +1, then 0. (+2/+1) is shallow: no deeper state of its electron was found, and a hydrogen-like model with a calculated band mass of 0.24 free-electron masses binds it by roughly 0.027 eV. (+1/0) is shallow: no deeper state of its electron was found, and a hydrogen-like model with a calculated band mass of 0.24 free-electron masses binds it by under 0.01 eV. No negative state was found to be stable in the gap.", "Counting from the valence-band top, the study from r²SCAN's energies, in the same gap, has (+2/+1) shallow, about 0.027 eV from the conduction-band bottom by a hydrogen-like model; (+1/0) shallow, under 0.01 eV from the conduction-band bottom by a hydrogen-like model.", "At a charge of +2, it has 6 O at 2.09 to 2.20 Å, where Zn had 4 O at 2.04 Å, and lies 0.5 Å off the site.", "In HSE06 some of the charge is in a band at a charge of +1, so that state is left out.", "No run was made at a negative charge, since the search stops where PBEsol shows no level of the defect's own for more electrons, so such a state isn't ruled out.", "These further numbers aren't settled. A state at a charge of +1 isn't counted, since some of the charge is in a band. If it is counted, then by HSE06's own states, at +2 and +1, (+2/+1) lies 0.36 eV inside the conduction band. The energy of so spread an electron depends on the cell. At its one k-point, the perfect crystal's lowest empty level lies 0.94 eV above the conduction-band bottom, and the electron gains up to 0.14 eV by exchange with itself.", "A shallow level's depth isn't the hybrid's own, since the model takes its mass and permittivity from the study in r²SCAN. HSE06 often makes so wide a gap too narrow, by a few tenths of an eV or, in the widest, by over 2 eV, so levels may lie further from one edge or both than is given, and one just inside the true gap may be missed."], "on_the_method": {"known_error": "This sort of defect wasn't checked systematically, but donors' levels deeper than 0.1 eV were 0.3 eV from measured ones on average, and anion vacancies' 0.5 eV."}}, "run_times": {"this_property": ["Our DFT code, r²SCAN single point (20 atoms, 32 k-points): 7 s on 4 vCPUs (Intel Xeon).", "Our DFT code, HSE06 single point with band energies (20 atoms, 32 k-points, bands at 1 k-point): 53 s on 16 vCPUs (Intel Xeon).", "Our DFT code, r²SCAN single point with band energies (20 atoms, 5×5×5 k-mesh, bands at 4 k-points): 11 s on 4 vCPUs (Intel Xeon).", "Our DFT code, r²SCAN DFPT Γ-point phonons, permittivity and Born charges with their ground state (20 atoms, 4×4×4 k-mesh, further k-points of its own for the field's response): 71 s on 16 vCPUs (Intel Xeon).", "Our DFT code, r²SCAN DFPT Γ-point phonons with their ground state (20 atoms, 256 k-points): 1.7 min on 16 vCPUs (Intel Xeon).", "pydefect, finite-size charge corrections, 10 runs: 2 to 3 s each on 4 vCPUs, summing to 27 s.", "Its runs, timed or not, include those on the perfect crystal, and the semilocal search for the defect's structures."]}}